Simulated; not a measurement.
{"formula": "Y2AuGa", "space_group": "P4/mmm", "property": "orbital make-up of the electronic states", "method": {"name": "r²SCAN, with Löwdin's projections of the states", "program": "our DFT code", "known_error": "In our tests on 61 crystals, our DFT code and VASP agreed within 0.05 eV on a centre and 1 point on a share nine times in ten, but another choice of orbitals often changes a share by 10 to 60% of itself, and typically moves a centre by 0.1 eV, or by 0.3 for an early metal's d and 0.7 for a metal's p."}, "notes": ["Our DFT code projects the states on free atoms' orbitals, made orthogonal by Löwdin's method, and our own script averages over energy, so counts and shares are approximate.", "A shell's centre is the mean energy of the middle 80% of its filled states, over all its element's atoms, and its marks are the means around their 10% and 90% points. Its count includes its share of the bonds, so a formally empty shell has one too.", "Energies are from the Fermi level, and states are counted down to −12 eV, or −17 for Y 4d, Ga 4s and Ga 4p. A shell may have gaps between its marks, so its centre is a mean and needn't be a level. Weight in a distant band can pull a mark far out, and the centre too.", "Densities of states are of both spins, and are converged to about 5%, except beside narrow peaks and in dips. Those at the Fermi level are averaged over about 0.1 eV, so beside a steep edge they take in its tail.", "The rest of the states lies in shells that aren't named, such as most elements' outer s, or in no orbital, as between the atoms. Most metals' empty p shells aren't projected on, so their neighbours' counts and shares take in part of that weight.", "The d shell of Y is wide enough to take in part of the neighbours' states, so its weight in the filled states and at the Fermi level can be too high.", "These states are calculated without spin–orbit coupling, which would split Au 5d."], "values": {"filled_shells": {"Y 4d": {"electrons_per_atom": 2.1, "centre_eV": -2.44, "lower_mark_eV": -5.9, "upper_mark_eV": -0.3}, "Au 5d": {"electrons_per_atom": 9.6, "centre_eV": -5.06, "lower_mark_eV": -5.6, "upper_mark_eV": -4.3}, "Ga 4s": {"electrons_per_atom": 1.2, "centre_eV": -6.29, "lower_mark_eV": -7.7, "upper_mark_eV": -3.5}, "Ga 4p": {"electrons_per_atom": 2.4, "centre_eV": -1.92, "lower_mark_eV": -5.0, "upper_mark_eV": -0.4}}, "states_at_the_fermi_level_per_eV_per_atom": 0.48, "mean_states_per_eV_per_atom_in_ranges_from_the_fermi_level": {"−1.5 to 0 eV": 0.58, "−0.3 to 0 eV": 0.58, "0 to 0.3 eV": 0.5, "0 to 1.5 eV": 0.82}, "shares_at_the_fermi_level_percent": {"Y 4d": 64, "Ga 4p": 17, "Au 5d": 4, "Ga 4s": 2, "the rest": 13}, "states_at_the_fermi_level_per_eV_per_atom_of_its_element": {"Y 4d": 0.62, "Au 5d": 0.084, "Ga 4s": 0.034, "Ga 4p": 0.32}}, "structure": {"cell": {"a": 3.545, "c": 7.324}, "sites": [["Y", "2g", 0, 0, 0.2485], ["Au", "1c", 0.5, 0.5, 0], ["Ga", "1d", 0.5, 0.5, 0.5]], "relaxed_in": "r²SCAN", "starting_structure": "a calculated one from the Alexandria database"}, "ground_state": {"method": "r²SCAN", "program": "our DFT code", "energy_above_hull_meV_per_atom": 76, "magnetic_order": "none"}, "notes_on_the_results": {"notes": ["Within 1.5 eV of the Fermi level the density of states, per eV and atom and averaged over about 0.1 eV, is highest (1.55) at +1.45 eV. Within 1.5 eV of the Fermi level it is lowest (0.48) at the Fermi level."]}, "run_times": {"this_property": ["Our DFT code, r²SCAN single point with density of states (4 atoms, 500 k-points, 3,249-point k-mesh for the density of states): 29 s on 4 vCPUs (Intel Xeon)."]}}